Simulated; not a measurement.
{"formula": "MgHg2CdTe4", "space_group": "I-42m", "property": "point defect", "of": {"defect": "Cd vacancy"}, "method": {"name": "r²SCAN+rVV10 supercell at one k-point, searched from several starting structures in PBEsol, corrected for its size, and set against HSE06's band edges", "program": "VASP 6.6.1, with our DFT code for the band edges and the permittivity, and pydefect 0.10.1 for the correction", "known_error": "This sort of defect wasn't checked systematically, but donors' levels deeper than 0.1 eV were 0.4 eV from measured ones on average, and anion vacancies' 0.6 eV; formation energies were 0.5 eV off for Schottky and Frenkel pairs, nearly all in halides, and a like calculation of neutral oxygen vacancies was 0.8 eV off."}, "notes": ["Charges from +4 to −2 were calculated, in a supercell of 48 atoms whose images lie 12.2 Å apart. There, at one mean-value k-point, away from Γ, VASP relaxed 24 defect structures with PBEsol, and then, with r²SCAN+rVV10, the best at each charge that the defect held. A relaxation stops, often at its first step in the second functional, once it is predicted to gain under 4 meV more in the first or 8 meV in the second, and that gain is counted. One that runs out of steps may have up to 50 meV left. The size correction (after Kumagai and Oba) uses a static permittivity of 13.0 to 15.5 by axis.", "The remaining notes are on the crystal's structure and ground state.", "The ground state's two gaps alone don't show whether spin–orbit coupling has inverted the bands.", "Without spin–orbit coupling, a narrow gap in r²SCAN+rVV10 of a compound of Sb, Te, Hg or Tl can be too wide as well as too narrow.", "With spin–orbit coupling a gap in r²SCAN+rVV10 is usually too narrow, unless the bands are inverted, so it needn't be nearer the real one than the gap without."], "caution": "Some of these results are doubtful; see the notes after them.", "values": {"host_band_gap_eV": 1.11, "stable_charges": [2, 0, -2], "transition_levels": [{"charges": "+2/0", "above_valence_band_eV": 0.08, "below_conduction_band_eV": 1.03}, {"charges": "0/-2", "above_valence_band_eV": 0.42, "below_conduction_band_eV": 0.7}], "formation_energy_with_fermi_level_at_valence_band_top_eV": {"+4": 1.85, "+3": 1.55, "+2": 1.32, "+1": 2.39, "0": 1.48, "-2": 2.32}, "formation_energy_with_fermi_level_in_mid_gap_eV": 1.2, "growth_for_these_energies": {"favours_the_defect": "most", "chemical_potentials_from_elements_at_0_K_eV": {"Cd": -0.94}, "in_equilibrium_with": ["the phases into which the crystal would decompose, in its place", "solid CdTe from the Materials Project", "solid MgTe from the Materials Project", "solid MgTe₂ from the Materials Project"]}, "opposite_growth": {"chemical_potentials_from_elements_at_0_K_eV": {"Cd": -0.71}, "in_equilibrium_with": ["the phases into which the crystal would decompose, in its place", "elemental Hg", "solid CdTe from the Materials Project", "solid HgTe from the Materials Project"], "adds_to_formation_energy_eV": 0.24}}, "structure": {"cell": {"a": 6.513, "c": 12.954}, "sites": [["Mg", "2a", 0, 0, 0], ["Hg", "4d", 0, 0.5, 0.25], ["Cd", "2b", 0, 0, 0.5], ["Te", "8i", 0.2475, 0.2475, 0.1231]], "relaxed_in": "r²SCAN+rVV10", "starting_structure": "a calculated one from the Alexandria database"}, "ground_state": {"method": "r²SCAN+rVV10", "program": "our DFT code", "energy_above_hull_meV_per_atom": 11, "magnetic_order": "none"}, "notes_on_the_results": {"notes": ["Aligned by the mean electrostatic potential, HSE06's valence-band top lies 0.22 eV below r²SCAN+rVV10's, and its conduction-band bottom 0.18 eV above r²SCAN+rVV10's, whose gap is 0.71 eV with the supercell's settings. These values leave out spin–orbit coupling, which narrows the ground state's gap by 0.24 eV. Unless it is said below, a deep level stays put while those edges move, so its depth changes by that edge's shift.", "The level (+2/0) takes more than one electron at once (negative U), and there the charge +1 lies 0.99 eV higher. The level (0/−2) takes more than one electron at once (negative U), and there the charge −1 lies 0.31 eV higher by a hydrogen-like estimate.", "At a charge of −2, its 4 nearest Te (at first 2.82 Å away) move about 0.35 Å inwards. At a charge of 0, its 4 nearest Te (at first 2.82 Å away) move by 0.4 to 0.6 Å inwards, and two Te have formed a bond of 2.81 Å. At a charge of +2, one Te atom nearby moves 2.0 Å towards the site, and then has 2 Te at 2.80 Å and 1 Mg at 3.12 Å.", "At a charge of +4 it or the atoms near it can rearrange, but the best such structure that was found misses being stable by 0.53 eV where it comes nearest: one Te atom nearby moves 2.7 Å, into the empty site, and then has 3 Te at 2.81 Å.", "These energies put the crystal 11 meV per atom above its competing phases of other formulas, which is within the functional's error, so it is taken as level with them, which narrows the chemical potentials' range or fixes them.", "At a charge of 0 or above, the vacancy's holes can bond the anions around it in many ways. So further starting structures brought those anions together, or moved one towards the empty site. The most promising new structures, if any, were also relaxed in r²SCAN+rVV10, and count where it finds them clearly lower. A still lower one isn't ruled out. That near the valence-band top, and at so high a charge, (+2/0) may not lie in the gap at all, given the error of the correction for the cell's size.", "At a charge of +3, where it isn't stable, the last carriers may be the band's own, which only so small a cell holds near the defect. The level (+2/0) lies inside r²SCAN's own valence band, and would leave the gap if it moved with that edge to HSE06's. Only the nearest neighbours are listed, so longer bonds may be left out."]}, "run_times": {"this_property": ["Our DFT code, r²SCAN single point, 2 runs (8 atoms): 9 s (32 k-points) and 15 s (147 k-points) on 4 vCPUs (AMD EPYC).", "Our DFT code, r²SCAN single point with band energies, 3 runs (8 atoms, 75 k-points): from 11 s (bands at 3 k-points) to 27 s (bands at 61 k-points) on 4 vCPUs (AMD EPYC), summing to 50 s.", "Our DFT code, HSE06 single point (8 atoms, 75 k-points): 44 s on 16 vCPUs (AMD EPYC).", "Our DFT code, r²SCAN DFPT Γ-point phonons, permittivity and Born charges with their ground state (8 atoms, 147 k-points, further k-points of its own for the field's response): 89 s on 16 vCPUs (AMD EPYC).", "pydefect, finite-size charge corrections, 23 runs: 2 to 4 s each on 4 vCPUs (Intel Xeon), summing to 54 s.", "Its runs, timed or not, include those on the perfect crystal, and any on an element, but not those behind its hull of competing phases."]}}